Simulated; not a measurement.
{"formula": "Cs2SnI6", "space_group": "Fm-3m", "property": "Seebeck coefficient against doping and temperature", "of": {"carriers": "holes"}, "method": {"name": "Boltzmann equation at a constant relaxation time, on HSE06's bands with spin–orbit coupling, as our own script fitted them to its levels and r²SCAN's", "program": "The DFT code and BoltzTraP2 26.3.1", "known_error": "In our tests on 16 doped crystals with gaps under 1 eV in r²SCAN, it missed 66 measured coefficients by 20 μV/K in the median, and nine in ten by under 70."}, "notes": ["BoltzTraP2 interpolated the bands from 34 k-points that symmetry leaves distinct, and misses further points near the edges by about 2 meV.", "Each mass is that of one parabolic band with as many holes and the same conductivity or Seebeck coefficient. Those are of the holes alone, and count the undoped crystal's own among them.", "While one sign of carrier conducts, the coefficient depends on how the relaxation time changes with energy, and not on its length. The second set of values has scattering in proportion to the density of states, which in doped crystals missed measurements by more, nearly always falling short, and sometimes had the wrong sign.", "Doping only moves the Fermi level in the static crystal's bands, which is crude at 10²¹ per cm³. Phonon drag and polarons are left out, and whether the crystal can be so doped or so heated isn't calculated."], "caution": "Some of these results are doubtful; see the notes after them.", "values": {"net_doping_per_cm3": [1e+18, 1e+19, 1e+20, 1e+21], "seebeck_coefficient_microvolt_per_K": {"300 K": [529, 333, 155, 67], "600 K": [610, 446, 257, 112], "900 K": [-109, 434, 318, 145]}, "seebeck_coefficient_with_scattering_by_density_of_states_microvolt_per_K": {"300 K": [466, 271, 96, 3], "600 K": [258, 359, 172, 31], "900 K": [-388, -84, 220, 65]}, "conductivity_over_relaxation_time_1e18_per_ohm_m_s": {"300 K": [0.031, 0.31, 2.9, 20], "600 K": [0.025, 0.25, 2.3, 18], "900 K": [0.11, 0.21, 1.9, 15]}, "undoped_seebeck_coefficient_microvolt_per_K": {"600 K": -316, "900 K": -236}, "undoped_seebeck_coefficient_with_scattering_by_density_of_states_microvolt_per_K": {"600 K": -550, "900 K": -373}, "undoped_conductivity_over_relaxation_time_1e18_per_ohm_m_s": {"600 K": 0.009, "900 K": 0.13}, "undoped_carriers_of_each_sign_per_cm3": {"600 K": 7.8e+16, "900 K": 1.3e+18}, "fermi_level_below_the_valence_band_top_eV": {"300 K": [-0.09, -0.03, 0.04, 0.2], "600 K": [-0.25, -0.13, -0.01, 0.17], "900 K": [-0.4, -0.27, -0.09, 0.13]}, "conductivity_mass_in_electron_masses": {"300 K": [0.92, 0.92, 0.99, 1.4], "600 K": [1.1, 1.1, 1.2, 1.6], "900 K": [1.5, 1.5, 1.5, 1.8]}, "seebeck_mass_in_electron_masses": {"300 K": [1.3, 1.3, 1.4, 2.3], "600 K": [1.6, 1.6, 1.7, 2.1], "900 K": [1.8, 1.8, 1.8, 1.9]}, "highest_power_factor_over_relaxation_time_1e10_W_per_m_K2_s": {"300 K": 8.9, "600 K": 23, "900 K": 33}, "doping_at_that_power_factor_per_cm3": {"300 K": 1e+21, "600 K": 7e+20, "900 K": 8e+20}, "seebeck_coefficient_at_that_power_factor_microvolt_per_K": {"300 K": 67, "600 K": 128, "900 K": 164}, "with_a_coefficient_of_at_least_100_microvolt_per_K": {"highest_power_factor_over_relaxation_time_1e10_W_per_m_K2_s": {"300 K": 7.0}, "doping_at_that_power_factor_per_cm3": {"300 K": 3e+20}, "seebeck_coefficient_at_that_power_factor_microvolt_per_K": {"300 K": 101}}, "gap_of_these_bands_eV": 0.64}, "structure": {"cell": {"a": 11.613}, "sites": [["Cs", "8c", 0.25, 0.25, 0.25], ["Sn", "4a", 0, 0, 0], ["I", "24e", 0.2474, 0, 0]], "relaxed_in": "r²SCAN+rVV10", "starting_structure": "a measured one from the Crystallography Open Database"}, "ground_state": {"method": "r²SCAN+rVV10", "program": "dft", "energy_above_hull_meV_per_atom": 0, "magnetic_order": "none"}, "notes_on_the_results": {"notes": ["The bands are r²SCAN's, corrected by a fit to HSE06's own levels at 32 k-points. Near the edges the fit misses a point that is left out of it by about 4 meV, on average.", "The bands have a gap of 0.64 eV, against a gap of 0.21 eV in r²SCAN with spin–orbit coupling. HSE06 was made self-consistent on a thin k-mesh, which can widen a narrow gap by about 0.05 eV.", "Within 0.3 eV of their top, the valence bands have maxima at Γ (one valley, shared by 2 bands).", "The undoped crystal's own electrons and holes change the coefficient by 10 μV/K or more up to 10¹⁸ per cm³ at 600 K and up to 10¹⁹ at 900 K, and the second set's often at heavier doping and lower temperature too. Those values, of which some even have their sign reversed, hang on the gap, and on giving electrons and holes the same relaxation time.", "The undoped values hang on the gap, and the coefficient above all on the assumption that electrons and holes have the same relaxation time. At 600 K they hold only for a perfect crystal, since a real one's defects can outnumber so few carriers. At 300 K the gap is too wide for the sums to give them.", "The highest power factor is sought among the dopings of 10¹⁷ to 10²¹ per cm³ that give the coefficient the carriers' own sign, and leave the Fermi level within 0.5 eV of the gap. At 300 K it is still rising at one of those limits. At 300 K its coefficient is under 100 μV/K in size, so the carriers' own conduction of heat would leave a poor thermoelectric.", "The remaining notes are on the crystal's structure and ground state.", "In r²SCAN+rVV10, a gap as narrow as this crystal's is often half the real one, or less."]}, "run_times": {"this_property": ["r²SCAN single point, 2 runs (9 atoms): 6 s (3×3×3 k-mesh) and 17 s (5×5×5 k-mesh) on 4 vCPUs (Intel Xeon).", "r²SCAN single point with band energies, 2 runs (9 atoms, 4×4×4 k-mesh): 7 s (bands at 2 k-points) and 14 s (bands at 32 k-points) on 4 vCPUs (Intel Xeon).", "r²SCAN+SOC single point with band energies, 3 runs (9 atoms, 4×4×4 k-mesh): from 6 s (bands at 10 k-points) to 21 s (bands at 38 k-points) on 16 vCPUs, summing to 38 s.", "r²SCAN+SOC single point with band energies, 2 runs (9 atoms, 4×4×4 k-mesh, bands at 3 k-points): 17 to 20 s each on 4 vCPUs (Intel Xeon).", "Gaussian-process model of a hybrid's correction to the bands, 3 runs: 1 s each on 4 vCPUs (AMD EPYC), summing to 3 s.", "HSE06+SOC single point with band energies, 2 runs (9 atoms, 2×2×2 k-mesh, light settings): 53 s (bands at 11 k-points) and 1.7 min (bands at 18 k-points) on 16 vCPUs.", "BoltzTraP2, band interpolation and Boltzmann transport (9 atoms, 9 bands, 34 irreducible k-points): 3 s on 4 vCPUs (AMD EPYC).", "BoltzTraP2, band interpolation and search for valleys (9 atoms, 9 bands, 34 irreducible k-points): 2 s on 4 vCPUs (AMD EPYC).", "Together these used 58 vCPU-minutes."]}}